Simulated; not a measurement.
{"formula": "Mo2CrRh9", "space_group": "P4/mmm", "property": "Bader charges", "method": {"name": "r²SCAN, with Bader's analysis of the density", "program": "our DFT code", "known_error": "In our tests on over 100 crystals, our DFT code's and VASP's mean charges of an element differed by 0.01 e in the median, and by about 0.3 e at most, in perchlorates, where our DFT code's match a calculation with all the electrons."}, "notes": ["Sites are numbered by element in the order of the structure's list, and are given only where an element's atoms differ by 0.05 e or more.", "A Bader charge is not an oxidation state: in a salt it's usually smaller, and in an alloy it also counts how the atoms share the space.", "Our own script averages the atoms' charges, and gives any maximum of the density on a bond between two like atoms of a non-metal or metalloid to those atoms.", "Electrons between the atoms, as in an electride, count as an atom's unless the density has a maximum there.", "The remaining notes are on the crystal's structure and ground state.", "r²SCAN puts the magnetic metals Cr, Fe and Co too low in energy beside many of their compounds, so one that has been made can seem unstable, most of all where that element is among its competing phases.", "r²SCAN can give a metal moments that are too large, or that the real one lacks, and can choose the wrong order."], "caution": "The crystal's structure or ground state is in some doubt; see the notes after the results.", "values": {"mean_charges_e": {"Mo": 1.05, "Cr": 0.99, "Rh": -0.34}, "charges_of_unlike_sites_e": {"Rh1": -0.39, "Rh2": -0.33, "Rh3": -0.33, "Rh4": -0.34}, "mean_basin_volumes_Å3": {"Mo": 12.4, "Cr": 10.0, "Rh": 14.7}}, "structure": {"cell": {"a": 3.823, "c": 11.44}, "sites": [["Mo", "2g", 0, 0, 0.328], ["Cr", "1a", 0, 0, 0], ["Rh", "1c", 0.5, 0.5, 0], ["Rh", "2e", 0, 0.5, 0.5], ["Rh", "2h", 0.5, 0.5, 0.3344], ["Rh", "4i", 0, 0.5, 0.1692]], "relaxed_in": "r²SCAN", "starting_structure": "a calculated one from the Alexandria database"}, "ground_state": {"method": "r²SCAN", "program": "our DFT code", "energy_above_hull_meV_per_atom": 23, "magnetic_order": "ferromagnetic", "kind_of_order_is_decided_in_this_method": false}, "notes_on_the_results": {"notes": ["The remaining notes are on the crystal's structure and ground state.", "The magnetic order is undecided, since the lowest states are too close to rank with confidence."]}, "run_times": {"this_property": ["Our DFT code, r²SCAN single point with Bader charges (12 atoms, 648 k-points, spin-polarised): 56 s on 16 vCPUs (Intel Xeon)."]}}